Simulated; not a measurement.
{"formula": "RbY(TeO3)2", "space_group": "Pnma", "property": "the gap in a hybrid made for molecules, with unscreened exchange at long range", "method": {"name": "a long-range corrected hybrid, starting from the crystal as relaxed in r²SCAN", "program": "dft", "settings": {"hybrid": "CAM-B3LYP"}, "run_in": "CAM-B3LYP", "as_run": ["The DFT code calculated the crystal as relaxed in r²SCAN, with no atom moved, in CAM-B3LYP, which has 19% exact exchange at short range and 65% at long range, with parameters fitted to molecules."], "in_general": "CAM-B3LYP (Yanai et al., 2004) and LC-ωPBE (Vydrov and Scuseria, 2006) lack a crystal's screening. Spin–orbit coupling and zero-point motion are left out. Allowing for those, in our tests CAM-B3LYP's gaps were 1 to 3 eV too wide in semiconductors and main-group oxides, and LC-ωPBE's 4 to 5, reaching 5 and 7 with partly filled d shells. CAM-B3LYP was within about 1 eV in alkali halides and alkaline-earth fluorides. The DFT code gives the levels and the moments. Our own scripts find the band edges, taking levels between the k-mesh's points from a like hybrid of shorter range."}, "notes": ["The DFT code calculated the crystal as relaxed in r²SCAN, with no atom moved, in CAM-B3LYP, which has 19% exact exchange at short range and 65% at long range, with parameters fitted to molecules."], "structure": {"cell": {"a": 13.821, "b": 6.062, "c": 8.679}, "sites": [["Rb", "4c", 0.1338, 0.25, 0.0045], ["Y", "4c", 0.4073, 0.25, 0.7875], ["Te", "4c", 0.1954, 0.25, 0.506], ["Te", "4c", 0.4232, 0.25, 0.2165], ["O", "4c", 0.3273, 0.25, 0.5571], ["O", "4c", 0.4778, 0.25, 0.0203], ["O", "8d", 0.0081, 0.5143, 0.8003], ["O", "8d", 0.1985, 0.0131, 0.3691]], "relaxed_in": "r²SCAN", "starting_structure": "a measured one from the Crystallography Open Database"}, "values": {"band_gap_by_CAM-B3LYP_in_eV": 7.29}, "notes_on_the_results": {"notes": ["Band gap (CAM-B3LYP): 7.29 eV, direct, at Γ. r²SCAN's own gap is 3.50 eV, and direct."]}, "run_times": {"this_calculation": ["CAM-B3LYP single point (40 atoms, 8 k-points): 97 s on 32 vCPUs (AMD EPYC).", "The DFT code, double-range-separated hybrid single point with band energies (40 atoms, 8 k-points, bands at 4 k-points): 1.7 min on 32 vCPUs (AMD EPYC).", "Together these used 1.8 vCPU-hours."]}}